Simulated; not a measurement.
{"formula": "KAl9O14", "space_group": "P2_1/c", "property": "relaxed structure and formation energy", "method": {"name": "r²SCAN", "program": "dft", "known_error": "On oxides and halides in our tests, it missed measured formation enthalpies by 0.07 eV per atom and volumes by 1% on average. Its competing phases and elements may have used any of our builds. Put on one zero, their energies agreed within 0.13 meV per atom in nine of ten, but about one magnetic run in fifty ended in another state."}, "notes": ["A learned potential took the relaxation's first steps, and DFT finished it. No distortion of lower symmetry was looked for, except any that an order of spins or orbitals brings, so the crystal may be unstable against one.", "The hull is built from a list of measured and predicted phases of these elements, in the same method. Most of those were relaxed by a learned potential and then loosely by DFT, which in a few left the potential's cell as it was.", "A label such as Al1 counts that element's sites, in the structure's order.", "The formation energy is relative to bcc K, fcc Al and O₂ molecules.", "Our list of phases has no other structure of this formula, so none was compared.", "The gap in r²SCAN is typically 20 to 30% too narrow, by our tests."], "structure": {"cell": {"a": 8.197, "b": 7.68, "c": 9.694, "beta": 121.76}, "sites": [["K", "2a", 0, 0, 0], ["Al", "2b", 0.5, 0, 0], ["Al", "4e", 0.1739, 0.0024, 0.6716], ["Al", "4e", 0.1762, 0.1884, 0.4075], ["Al", "4e", 0.2293, 0.6655, 0.8784], ["Al", "4e", 0.4345, 0.3233, 0.7785], ["O", "4e", 0.0794, 0.7073, 0.2101], ["O", "4e", 0.0959, 0.5628, 0.9492], ["O", "4e", 0.2455, 0.1027, 0.8744], ["O", "4e", 0.2541, 0.2059, 0.6147], ["O", "4e", 0.2941, 0.0415, 0.3323], ["O", "4e", 0.4067, 0.7133, 0.5385], ["O", "4e", 0.4275, 0.5831, 0.2888]], "relaxed_in": "r²SCAN", "before_relaxation": {"source": "a measured one from the Crystallography Open Database", "space_group": "P2_1/c", "cell": {"a": 8.188, "b": 7.676, "c": 9.684, "beta": 121.76}, "sites": [["K", "2a", 0, 0, 0], ["Al", "2b", 0.5, 0, 0], ["Al", "4e", 0.1738, 0.0019, 0.671], ["Al", "4e", 0.1761, 0.1894, 0.407], ["Al", "4e", 0.2292, 0.6654, 0.8779], ["Al", "4e", 0.4338, 0.3228, 0.7781], ["O", "4e", 0.0792, 0.707, 0.2105], ["O", "4e", 0.0949, 0.5639, 0.9489], ["O", "4e", 0.2463, 0.1021, 0.8742], ["O", "4e", 0.2549, 0.2053, 0.614], ["O", "4e", 0.2937, 0.0417, 0.3324], ["O", "4e", 0.407, 0.7135, 0.5384], ["O", "4e", 0.4277, 0.583, 0.2886]]}}, "values": {"formation_energy_eV_per_atom": -3.221, "energy_above_hull_meV_per_atom": 16, "cohesive_energy_eV_per_atom": 6.26, "band_gap_eV": 4.99, "gap_is_direct": false, "least_direct_gap_eV": 5.0, "density_g_per_cm3": 3.24, "volume_Å3_per_atom": 10.81, "magnetic_order": "none", "dimensions_of_bonding": 3, "is_polar": false, "nearest_neighbours_Å": {"Al–O": 1.73, "K–O": 2.85}, "neighbours": {"K": "14 O (8 at 2.85 to 2.96 and 6 at 3.54 to 3.58 Å) and 6 Al (2 at 3.16, 2 at 3.37 and 2 at 3.42 Å) [4 more O at 4.03 to 4.06 Å]", "Al1 and Al2": "6 O at 1.89 to 1.96 Å [AlO₆ octahedron, angles 78 to 101°]", "Al3": "5 O (4 at 1.76 to 1.87 and 1 at 2.14 Å) [distorted AlO₅ trigonal bipyramid]", "Al4 and Al5": "4 O at 1.73 to 1.82 Å [AlO₄, with angles of 91 to 121°]", "O1 and O4": "3 Al at 1.74 to 1.91 Å and 1 K at 2.87 Å", "O2": "4 Al at 1.75 to 2.14 Å", "O3": "3 Al (1 at 1.79, 1 at 1.89 and 1 at 1.94 Å) and 1 K at 2.96 Å", "O5": "3 Al (1 at 1.81, 1 at 1.82 and 1 at 1.87 Å) and 1 K at 2.85 Å", "O6": "3 Al (1 at 1.74, 1 at 1.77 and 1 at 1.93 Å) and 1 K at 3.55 Å", "O7": "3 Al (1 at 1.73, 1 at 1.89 and 1 at 1.92 Å)"}, "shortest_distances_of_other_pairs_Å": {"Al–Al": 2.79}, "lowest_mixture_of_other_formulas": [{"formula": "KAl11O17", "space_group": "P6_3/mmc", "share_of_atoms": 0.967, "formation_energy_eV_per_atom": -3.251, "structure_is_from": "the Materials Project"}, {"formula": "KAlO2", "space_group": "Pbca", "share_of_atoms": 0.033, "formation_energy_eV_per_atom": -2.811, "structure_is_from": "the Materials Project"}], "energy_above_that_mixture_meV_per_atom": 16}, "measured": ["Measured at 298 K: a = 8.188 Å, b = 7.676 Å, c = 9.684 Å and β = 121.76° (Lazic et al., Chemistry of Materials, 2013; COD 4001718). The relaxed volume is 0.3% larger. In the measured cell, the relaxed fractional coordinates put every atom within 0.02 Å of its measured place.", "Measured: volume 10.78 Å³/atom (298 K, diffraction)."], "notes_on_the_results": {"notes": ["Through its 4 to 6 O, each Al shares edges with 0 to 4 Al, and corners with 5 to 8 Al (Al–O–Al 108 to 153°). That count leaves out K.", "The relaxed crystal is itself among the listed phases, one from the Materials Project, and the Materials Project or the COD lists a sample in its space group.", "No moments survive from a start with parallel spins.", "The band gap is indirect, from the zone-boundary point k = (0.5, 0, 0) to Γ. The least direct gap lies at Γ. Here k is in the reciprocal axes of the conventional cell."]}, "run_times": {"relaxation_and_ground_state": ["The learned potential PET-MAD, first guess at the structure, which DFT may not use (48 atoms): 13 s on 4 vCPUs (AMD EPYC).", "r²SCAN single point, 2 runs (48 atoms): 18 s (3×3×3 k-mesh, spin-polarised) and 18 s (72 k-points) on 16 vCPUs (AMD EPYC).", "r²SCAN relaxation (48 atoms, 3×3×3 k-mesh, 4 steps): 12 s on 16 vCPUs (AMD EPYC).", "r²SCAN single point with band energies, 2 runs (48 atoms, 3×3×3 k-mesh): 11 s (bands at 11 k-points) and 27 s (bands at 75 k-points) on 16 vCPUs (AMD EPYC).", "Together these used 24 vCPU-minutes."]}}